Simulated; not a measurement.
{"formula": "C13H19ClO4", "space_group": "P2_1", "property": "electric field gradients and quadrupole couplings", "method": {"name": "r²SCAN+rVV10", "program": "dft", "known_error": "In our tests on 74 crystals, 83 quadrupole couplings of various elements lay typically 10% from the measured ones, and within 25% four times in five, though small ones can be far off."}, "notes": ["The gradients are for atoms at rest. Vzz is the tensor's principal value of largest size. A coupling is the size of eQVzz/h, for the isotope's tabulated quadrupole moment Q (Stone, IAEA, INDC(NDS)-0833, 2021). A site's number counts its element's sites in the structure's order.", "Our tests had no ²H. Where water or a CH₃, NH₃ or NH₄ group turns, a measured coupling is an average, and can be far smaller.", "The remaining notes are on the crystal's structure and ground state.", "In a crystal of molecules, the gap in r²SCAN+rVV10 was typically 35 to 45% narrower than by G₀W₀ in our tests."], "caution": "Some of these results are doubtful; see the notes after them.", "values": {"sites": {"C1": {"Vzz_1e21_V_per_m2": 4.61, "asymmetry": 0.05}, "C2": {"Vzz_1e21_V_per_m2": 2.36, "asymmetry": 0.77}, "C3": {"Vzz_1e21_V_per_m2": 3.37, "asymmetry": 0.46}, "C4": {"Vzz_1e21_V_per_m2": 2.63, "asymmetry": 0.52}, "C5": {"Vzz_1e21_V_per_m2": 0.54, "asymmetry": 0.44}, "C6": {"Vzz_1e21_V_per_m2": 3.38, "asymmetry": 0.25}, "C7": {"Vzz_1e21_V_per_m2": 3.56, "asymmetry": 0.26}, "C8": {"Vzz_1e21_V_per_m2": -3.97, "asymmetry": 0.98}, "C9": {"Vzz_1e21_V_per_m2": 0.67, "asymmetry": 0.61}, "C10": {"Vzz_1e21_V_per_m2": 3.36, "asymmetry": 0.21}, "C11": {"Vzz_1e21_V_per_m2": -3.73, "asymmetry": 0.81}, "C12": {"Vzz_1e21_V_per_m2": 0.69, "asymmetry": 0.43}, "C13": {"Vzz_1e21_V_per_m2": 0.55, "asymmetry": 0.22}, "H1": {"Vzz_1e21_V_per_m2": 2.68, "asymmetry": 0.08, "isotope": "2H", "quadrupole_coupling_size_MHz": 0.185, "highest_NQR_line_MHz": 0.143}, "H2": {"Vzz_1e21_V_per_m2": 2.76, "asymmetry": 0.04, "isotope": "2H", "quadrupole_coupling_size_MHz": 0.191, "highest_NQR_line_MHz": 0.145}, "H3": {"Vzz_1e21_V_per_m2": 2.74, "asymmetry": 0.03, "isotope": "2H", "quadrupole_coupling_size_MHz": 0.189, "highest_NQR_line_MHz": 0.143}, "H4": {"Vzz_1e21_V_per_m2": 2.72, "asymmetry": 0.08, "isotope": "2H", "quadrupole_coupling_size_MHz": 0.188, "highest_NQR_line_MHz": 0.144}, "H5": {"Vzz_1e21_V_per_m2": 2.56, "asymmetry": 0.04, "isotope": "2H", "quadrupole_coupling_size_MHz": 0.177, "highest_NQR_line_MHz": 0.134}, "H6": {"Vzz_1e21_V_per_m2": 2.8, "asymmetry": 0.02, "isotope": "2H", "quadrupole_coupling_size_MHz": 0.194, "highest_NQR_line_MHz": 0.147}, "H7": {"Vzz_1e21_V_per_m2": 2.69, "asymmetry": 0.04, "isotope": "2H", "quadrupole_coupling_size_MHz": 0.186, "highest_NQR_line_MHz": 0.141}, "H8": {"Vzz_1e21_V_per_m2": 2.62, "asymmetry": 0.04, "isotope": "2H", "quadrupole_coupling_size_MHz": 0.181, "highest_NQR_line_MHz": 0.138}, "H9": {"Vzz_1e21_V_per_m2": 2.84, "asymmetry": 0.03, "isotope": "2H", "quadrupole_coupling_size_MHz": 0.197, "highest_NQR_line_MHz": 0.149}, "H10": {"Vzz_1e21_V_per_m2": 2.82, "asymmetry": 0.02, "isotope": "2H", "quadrupole_coupling_size_MHz": 0.195, "highest_NQR_line_MHz": 0.147}, "H11": {"Vzz_1e21_V_per_m2": 2.88, "asymmetry": 0.03, "isotope": "2H", "quadrupole_coupling_size_MHz": 0.199, "highest_NQR_line_MHz": 0.15}, "H12": {"Vzz_1e21_V_per_m2": 2.83, "asymmetry": 0.03, "isotope": "2H", "quadrupole_coupling_size_MHz": 0.196, "highest_NQR_line_MHz": 0.148}, "H13": {"Vzz_1e21_V_per_m2": 2.84, "asymmetry": 0.02, "isotope": "2H", "quadrupole_coupling_size_MHz": 0.196, "highest_NQR_line_MHz": 0.148}, "H14": {"Vzz_1e21_V_per_m2": 2.83, "asymmetry": 0.03, "isotope": "2H", "quadrupole_coupling_size_MHz": 0.196, "highest_NQR_line_MHz": 0.148}, "H15": {"Vzz_1e21_V_per_m2": 2.83, "asymmetry": 0.04, "isotope": "2H", "quadrupole_coupling_size_MHz": 0.196, "highest_NQR_line_MHz": 0.148}, "H16": {"Vzz_1e21_V_per_m2": 2.62, "asymmetry": 0.06, "isotope": "2H", "quadrupole_coupling_size_MHz": 0.181, "highest_NQR_line_MHz": 0.138}, "H17": {"Vzz_1e21_V_per_m2": 2.86, "asymmetry": 0.04, "isotope": "2H", "quadrupole_coupling_size_MHz": 0.198, "highest_NQR_line_MHz": 0.15}, "H18": {"Vzz_1e21_V_per_m2": 2.56, "asymmetry": 0.04, "isotope": "2H", "quadrupole_coupling_size_MHz": 0.177, "highest_NQR_line_MHz": 0.135}, "H19": {"Vzz_1e21_V_per_m2": 2.77, "asymmetry": 0.04, "isotope": "2H", "quadrupole_coupling_size_MHz": 0.191, "highest_NQR_line_MHz": 0.146}, "O1": {"Vzz_1e21_V_per_m2": -19.1, "asymmetry": 0.93, "isotope": "17O", "quadrupole_coupling_size_MHz": 11.8, "highest_NQR_line_MHz": 3.16}, "O2": {"Vzz_1e21_V_per_m2": -18.6, "asymmetry": 0.9, "isotope": "17O", "quadrupole_coupling_size_MHz": 11.5, "highest_NQR_line_MHz": 3.1}, "O3": {"Vzz_1e21_V_per_m2": -18.6, "asymmetry": 0.91, "isotope": "17O", "quadrupole_coupling_size_MHz": 11.5, "highest_NQR_line_MHz": 3.08}, "O4": {"Vzz_1e21_V_per_m2": -18.7, "asymmetry": 0.85, "isotope": "17O", "quadrupole_coupling_size_MHz": 11.6, "highest_NQR_line_MHz": 3.15}, "Cl": {"Vzz_1e21_V_per_m2": 34.5, "asymmetry": 0.03, "Vzz_axis": "towards a neighbouring C", "isotope": "35Cl", "quadrupole_coupling_size_MHz": 68.2, "highest_NQR_line_MHz": 34.1}}}, "structure": {"cell": {"a": 5.385, "b": 9.364, "c": 12.711, "beta": 90.83}, "sites": [["C", "2a", 0.0105, 0, 0.2386], ["C", "2a", 0.0292, 0.4098, 0.8565], ["C", "2a", 0.0371, 0.9109, 0.3386], ["C", "2a", 0.1617, 0.2899, 0.8524], ["C", "2a", 0.1826, 0.3851, 0.4209], ["C", "2a", 0.1701, 0.2994, 0.6521], ["C", "2a", 0.2195, 0.2022, 0.9481], ["C", "2a", 0.229, 0.4642, 0.5234], ["C", "2a", 0.2591, 0.8549, 0.8181], ["C", "2a", 0.2789, 0.2367, 0.7536], ["C", "2a", 0.334, 0.0083, 0.8375], ["C", "2a", 0.3772, 0.5993, 0.5095], ["C", "2a", 0.3876, 0.5239, 0.1435], ["H", "2a", 0.0469, 0.9467, 0.0695], ["H", "2a", 0.0986, 0.2806, 0.4341], ["H", "2a", 0.0578, 0.448, 0.3709], ["H", "2a", 0.0917, 0.2257, 1.0116], ["H", "2a", 0.1037, 0.2097, 0.6037], ["H", "2a", 0.0579, 0.8474, 0.8098], ["H", "2a", 0.1379, 0.5782, 0.7517], ["H", "2a", 0.2216, 0.8624, 0.3408], ["H", "2a", 0.358, 0.3697, 0.3805], ["H", "2a", 0.2883, 0.4838, 0.2115], ["H", "2a", 0.2906, 0.6677, 0.4501], ["H", "2a", 0.3215, 0.7879, 0.8835], ["H", "2a", 0.3316, 0.462, 0.0744], ["H", "2a", 0.3282, 0.6338, 0.1305], ["H", "2a", 0.344, 0.8168, 0.746], ["H", "2a", 0.4083, 0.2259, 0.9773], ["H", "2a", 0.3904, 0.6572, 0.5837], ["H", "2a", 0.4774, 0.2649, 0.7557], ["H", "2a", 0.4356, 0.0726, 0.5157], ["O", "2a", -0.0085, 0.4959, 0.5702], ["O", "2a", 0.1961, 0.0536, 0.9263], ["O", "2a", 0.2529, 0.0847, 0.7462], ["O", "2a", 0.3559, 0.3773, 0.5986], ["Cl", "2a", 0.2884, 0.1074, 0.2222]], "relaxed_in": "r²SCAN+rVV10", "starting_structure": "a measured one from the Crystallography Open Database"}, "ground_state": {"method": "r²SCAN+rVV10", "program": "dft", "energy_above_hull_meV_per_atom": 201, "magnetic_order": "none"}, "notes_on_the_results": {"notes": ["Among the atoms of Cl, Vzz lies along 2 different directions.", "By Löwdin's projections, Cl's p orbital along the axis of Vzz holds 1.30 electrons, and the two across it 1.96 each on average. These counts move charge from anions to cations, so they compare only between sites with like neighbours, and to about 0.03 electron. In our tests such counts followed large changes of a gradient, but not always those of about 10%.", "Where the asymmetry is near 1, Vzz's sign and axis say little.", "The remaining notes are on the crystal's structure and ground state.", "Its volume ends 7% smaller than in the measured structure from which it began. The calculation leaves out thermal and zero-point expansion."]}, "run_times": {"this_property": ["r²SCAN+rVV10 single point with electric field gradients (74 atoms, 60 k-points): 44 s on 16 vCPUs (Intel Xeon).", "r²SCAN+rVV10 single point (74 atoms, 60 k-points): 1.8 min on 16 vCPUs (Intel Xeon).", "Together these used 40 vCPU-minutes."]}}